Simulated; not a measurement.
{"formula": "Na2CeVO4", "space_group": "P2/m", "property": "effective masses", "method": {"name": "r²SCAN+U without spin–orbit coupling or phonons, as the bare bands' conductivity masses, averaged over each edge's carriers at 300 K", "program": "The DFT code and BoltzTraP2 26.3.1"}, "notes": ["A carrier's mass is the harmonic mean over directions.", "The distance to the next band is the least at one k-point, among the states within 0.1 eV of the edge.", "The moments are held in their order, which a real crystal may have lost at 300 K. Another order, even of nearly the same energy, can halve or double a heavy mass.", "Values are capped at 50 mₑ. A heavier mass is only rough, and the interpolation's noise can make it far too light.", "These masses can depend strongly on the U, and with the same U two codes differed by a quarter in one of our tests. Real carriers in such a crystal may hop as small polarons, which are left out.", "The remaining notes are on the crystal's structure and ground state.", "In our tests on oxides, the gap in r²SCAN with a U missed measured ones by 0.5 eV on average, and was about as often too wide as too narrow.", "r²SCAN+U can choose the wrong magnetic order, or give one to a crystal that really has none."], "caution": "Some of these results are doubtful; see the notes after them.", "structure": {"cell": {"a": 5.5, "b": 3.387, "c": 5.792, "beta": 108.42}, "sites": [["Na", "1a", 0, 0, 0], ["Na", "1e", 0.5, 0.5, 0], ["Ce", "1f", 0, 0.5, 0.5], ["V", "1g", 0.5, 0, 0.5], ["O", "2m", 0.2474, 0, 0.7196], ["O", "2n", 0.2746, 0.5, 0.2898]], "relaxed_in": "r²SCAN+U (U = 1 eV on Ce and 1 eV on V)", "starting_structure": "a calculated one from the Alexandria database"}, "values": {"electron_mass_mₑ": 20, "electron_masses_by_direction_mₑ": {"along b": 9.7, "along a": 24, "normal to the ab plane": "over 50"}, "electron_density_of_states_mass_mₑ": 18, "effective_density_of_conduction_states_at_300_K_per_cm3": 1.9e+21, "distance_to_the_next_conduction_band_of_its_spin_eV": 0.03, "hole_mass_mₑ": 12, "hole_masses_by_direction_mₑ": {"at 14° from [10−1]": 8.5, "along b": 14, "at 11° from [101]": 19}, "hole_density_of_states_mass_mₑ": 9.6, "effective_density_of_valence_states_at_300_K_per_cm3": 7.4e+20, "distance_to_the_next_valence_band_of_its_spin_eV": 0.01}, "ground_state": {"method": "r²SCAN+U", "program": "dft", "energy_above_hull_meV_per_atom": 108, "magnetic_order": "antiferromagnetic", "kind_of_order_is_decided_in_this_method": false}, "notes_on_the_results": {"notes": ["Electrons: 9.67 mₑ along b, 23.7 along a and 770 normal to the ab plane, with a harmonic mean of 20.4. Their density-of-states mass, with all bands and valleys, is 17.9 mₑ. At the edge's own wavevector, the next band of its spin lies 0.07 eV higher. Among the states within 0.1 eV of the edge, that vertical distance falls to about 0.03 eV.", "The gap of these bands, 0.83 eV, is well under HSE06's, 1.82, but HSE06 can overstate the gaps of such compounds, so either may be the nearer.", "The conduction band may be cerium's 4f, which r²SCAN misplaces.", "The magnetic cell is twice as large as the crystal's primitive cell. That folds the bands, so the next band can be the same one, brought from another wavevector.", "The remaining notes are on the crystal's structure and ground state.", "The magnetic order is undecided, since the lowest states are too close to rank with confidence.", "The gap depends on the order: in r²SCAN+U and on the same k-points, another state, with a net moment of 3.0 μB per formula unit, has a gap that is 0.40 eV narrower."], "on_the_method": {"known_error": "We have no test on magnets or on bands as narrow as its electrons' and holes', whose masses depend strongly on the functional and the U, and whose real carriers often hop as small polarons."}}, "run_times": {"this_property": ["r²SCAN+U single point with band energies, 5 runs (16 atoms, 192 k-points, spin-polarised): from 29 s (bands at 76 k-points) to 91 s (bands at 320 k-points) on 16 vCPUs, summing to 4.5 min.", "BoltzTraP2, band interpolation and Boltzmann transport (16 atoms, 22 bands, 506 irreducible k-points): 12 s on 4 vCPUs (AMD EPYC).", "Together these used 73 vCPU-minutes."]}}